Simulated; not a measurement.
{"formula": "Na2ZnCoF7", "space_group": "Imma", "property": "altermagnetism and spin splitting", "method": {"name": "r²SCAN+U (U = 2.3 eV on Co)", "program": "dft", "known_error": "Its classing of a given order agreed with a second analysis for all 137 antiferromagnets in our tests, so it is as sure as the calculated order and structure."}, "notes": ["The remaining notes are on the crystal's structure and ground state.", "In our tests on five chlorides and bromides, the gap in r²SCAN with a U was up to 1.5 eV too narrow. We have tested no fluoride, whose gap may be several eV too narrow.", "r²SCAN+U can choose the wrong magnetic order, or give one to a crystal that really has none."], "values": {"is_altermagnet": false, "largest_spin_moment_within_a_sphere_μB": 3.16, "best_other_order_less_best_altermagnet_meV_per_magnetic_atom": -0.8}, "structure": {"cell": {"a": 7.204, "b": 10.3, "c": 7.384}, "sites": [["Na", "4a", 0, 0, 0], ["Na", "4c", 0.25, 0.25, 0.25], ["Zn", "4d", 0.25, 0.25, 0.75], ["Co", "4b", 0, 0, 0.5], ["F", "4e", 0, 0.25, 0.8549], ["F", "8h", 0, 0.0898, 0.2715], ["F", "16j", 0.2002, 0.1157, 0.558]], "relaxed_in": "r²SCAN+U (U = 2.3 eV on Co)", "starting_structure": "a guess, made by putting other elements into another crystal's structure, and relaxing or resizing it with learned potentials"}, "ground_state": {"method": "r²SCAN+U", "program": "dft", "energy_above_hull_meV_per_atom": 11, "magnetic_order": "antiferromagnetic"}, "notes_on_the_results": {"notes": ["In the calculated order, spins are opposed in 1/3 of the Co–Co pairs at 5.16 Å and in none at 7.20 Å. The real crystal's pattern can be another.", "It isn't an altermagnet, since a translation takes one spin's atoms to the other's, which makes the two spins' bands the same at every k-point. Of the orders that were searched, the best altermagnet lies 0.8 meV per Co higher. That compares the best order of each sort on the structure and k-points of the search's rougher runs, and so leaves out what each gains by relaxing."]}}